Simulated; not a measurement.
{"formula": "CaAg2MgCl6", "space_group": "R3", "property": "effective masses", "method": {"name": "r²SCAN without spin–orbit coupling or phonons, as the bare bands' conductivity masses, averaged over each edge's carriers at 300 K", "program": "The DFT code and BoltzTraP2 26.3.1", "known_error": "We have no test on bands as narrow as its holes', whose masses depend strongly on the functional, and whose real carriers often hop as small polarons, while in our tests the electrons' masses of 12 semiconductors were 8% off HSE06's."}, "notes": ["A carrier's mass is the harmonic mean over directions.", "The distance to the next band is the least at one k-point, among the states within 0.1 eV of the edge.", "Spin–orbit coupling splits a degenerate valence top, and can make the holes' density-of-states mass lighter.", "The remaining notes are on the crystal's structure and ground state.", "r²SCAN puts Cu's and Ag's filled d levels too high, so such a compound's gap is typically 1 to 2 eV too narrow, and can close."], "values": {"electron_mass_mₑ": 0.41, "electron_masses_by_direction_mₑ": {"in the ab plane": 0.4, "along c": 0.44}, "electron_density_of_states_mass_mₑ": 0.41, "effective_density_of_conduction_states_at_300_K_per_cm3": 6.5e+18, "conduction_bottom_at": "Γ", "distance_to_the_next_conduction_band_eV": 1.79, "hole_mass_mₑ": 4.6, "hole_masses_by_direction_mₑ": {"in the ab plane": 5.2, "along c": 3.6}, "hole_density_of_states_mass_mₑ": 10, "effective_density_of_valence_states_at_300_K_per_cm3": 8.3e+20, "valence_top_at": "Γ", "distance_to_the_next_valence_band_eV": 0.0}, "structure": {"cell": {"a": 6.759, "c": 18.026}, "sites": [["Ag", "3a", 0, 0, 0], ["Ag", "3a", 0, 0, 0.4943], ["Ca", "3a", 0, 0, 0.2041], ["Mg", "3a", 0, 0, 0.7022], ["Cl", "9b", 0.0066, 0.3709, 0.4441], ["Cl", "9b", 0.0459, 0.6838, 0.2834]], "relaxed_in": "r²SCAN", "starting_structure": "a calculated one from the Alexandria database"}, "ground_state": {"method": "r²SCAN", "program": "dft", "energy_above_hull_meV_per_atom": 21, "magnetic_order": "none"}, "notes_on_the_results": {"notes": ["Two bands meet at the valence top, to within 5 meV."]}, "run_times": {"this_property": ["r²SCAN single point with band energies, 3 runs (10 atoms, 50 k-points): from 10 s (bands at 1 k-point) to 14 s (bands at 19 k-points) on 4 vCPUs (Intel Xeon), summing to 38 s.", "r²SCAN single point with band energies, 4 runs (10 atoms, 50 k-points): from 15 s (bands at 200 k-points) to 18 s (bands at 279 k-points) on 16 vCPUs (Intel Xeon), summing to 65 s.", "BoltzTraP2, band interpolation and Boltzmann transport (10 atoms, 5 bands, 510 irreducible k-points): 22 s on 4 vCPUs (Intel Xeon).", "Together these used 21 vCPU-minutes."]}}